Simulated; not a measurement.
{"formula": "Ba6AsP3", "space_group": "R3", "property": "lattice thermal conductivity", "of": {"temperature_K": 600}, "method": {"name": "the phonons' Boltzmann equation with three-phonon, four-phonon and isotope scattering, and wave-like tunnelling between branches, on forces from r²SCAN+rVV10", "program": "The DFT code, phono3py 4.13 and FourPhonon 1.3, with our own scripts for the force constants", "known_error": "In our test of r²SCAN near 300 K on 7 crystals with such strongly damped phonons, it was typically a factor of 1.4 from the measured value, and mostly too low."}, "notes": ["As and P are ordered here on sites with like surroundings, over which a real sample may mix them at random. The conductivity is the ordered model's. Scattering by disorder is left out, so the disordered alloy's may be several times lower, above all where it mixes unlike masses.", "The conductivity is a mean over directions, for the perfect lattice as it is at 0 K, whether or not that survives to this temperature.", "The force constants were fitted to the forces in 142 randomly displaced supercells, with Born charges found by perturbation theory with r²SCAN.", "The strongest bonds set the cubic forces' share, which says little of a loosely held atom.", "The carriers' medians are weighted by the heat that each mode carries, and that of the free path needn't be the product of the other two. These medians follow whichever modes still carry the heat, so more scattering can raise them.", "Branches are counted from the lowest at each wavevector.", "The phonons' mesh has 1,089 wavevectors, and a listed mode's share of the heat is that of all its equivalent wavevectors together. The modes nearest Γ also stand for the longer waves that the mesh misses, so their shares, and those of the lowest frequencies, depend on the mesh.", "Tunnelling between branches is in the conductivity, and is left out of the shares of the heat and of the medians.", "An element's sites are numbered in the order in which the structure lists them.", "Wavevectors q are in the reciprocal axes of the conventional cell."], "caution": "Some of these results are doubtful; see the notes after them.", "structure": {"cell": {"a": 8.194, "c": 21.343}, "sites": [["Ba", "9b", 0.0035, 0.7058, 0], ["Ba", "9b", 0.0102, 0.2955, 0.5011], ["As", "3a", 0, 0, 0.1093], ["P", "3a", 0, 0, 0.396], ["P", "3a", 0, 0, 0.6068], ["P", "3a", 0, 0, 0.8975]], "relaxed_in": "r²SCAN+rVV10", "starting_structure": "a calculated one from the Alexandria database"}, "values": {"conductivity_W_per_m_K": 0.64, "conductivity_by_axis_W_per_m_K": {"a": 0.62, "b": 0.62, "c": 0.67}, "isotopically_pure_conductivity_W_per_m_K": 0.64, "conductivity_in_100_nm_grains_W_per_m_K": 0.54, "conductivity_by_axis_within_one_100_nm_grain_W_per_m_K": {"a": 0.53, "b": 0.53, "c": 0.57}, "frequency_below_which_heat_is_carried_in_100_nm_grains_cm-1": {"50%": 31, "90%": 95}, "percent_of_heat_by_the_lowest_three_branches_in_100_nm_grains": 58, "lattice_thermal_diffusivity_mm2_per_s": 0.64, "isochoric_heat_capacity_MJ_per_m3_K": 0.99, "heat_carriers": {"median_free_path_nm": 11, "median_speed_km_per_s": 1.4, "median_lifetime_ps": 7.5, "percent_of_heat_capacity_that_carries_half_the_heat": 0.94}, "frequency_below_which_heat_is_carried_cm-1": {"50%": 25, "90%": 88}, "percent_of_heat_by_frequency_cm-1": {"0 to 20": 39, "20 to 40": 28, "40 to 60": 11, "60 to 80": 8, "80 to 100": 8, "100 to 120": 4, "over 120": 2}, "percent_of_heat_by_branch": {"1": 17, "2": 24, "3": 25, "4": 3, "5": 2, "6": 4, "7 to 30": 23}, "modes_that_carry_the_most_heat": [{"branch": 3, "at": "q = (1/11, 0, 0)", "equivalent_wavevectors": 6, "frequency_cm-1": 15, "speed_km_per_s": 3.4, "lifetime_ps": 22, "percent_of_heat": 5.0}, {"branch": 2, "at": "q = (1/11, 0, 0)", "equivalent_wavevectors": 6, "frequency_cm-1": 7, "speed_km_per_s": 1.6, "lifetime_ps": 95, "percent_of_heat": 4.5}, {"branch": 1, "at": "q = (1/11, 0, 0)", "equivalent_wavevectors": 6, "frequency_cm-1": 6, "speed_km_per_s": 1.5, "lifetime_ps": 72, "percent_of_heat": 2.9}, {"branch": 2, "at": "q = (1/11, 0, 1/3)", "equivalent_wavevectors": 6, "frequency_cm-1": 10, "speed_km_per_s": 1.5, "lifetime_ps": 62, "percent_of_heat": 2.7}, {"branch": 1, "at": "q = (0, 1/11, 1/3)", "equivalent_wavevectors": 6, "frequency_cm-1": 10, "speed_km_per_s": 1.4, "lifetime_ps": 54, "percent_of_heat": 2.3}, {"branch": 3, "at": "q = (1/11, 0, 1/3)", "equivalent_wavevectors": 6, "frequency_cm-1": 21, "speed_km_per_s": 3.0, "lifetime_ps": 12, "percent_of_heat": 2.2}, {"branch": 3, "at": "q = (1/11, 1/11, 0)", "equivalent_wavevectors": 6, "frequency_cm-1": 25, "speed_km_per_s": 3.4, "lifetime_ps": 12, "percent_of_heat": 2.1}, {"branch": 2, "at": "q = (0, 1/11, 1/3)", "equivalent_wavevectors": 6, "frequency_cm-1": 11, "speed_km_per_s": 1.6, "lifetime_ps": 39, "percent_of_heat": 2.0}], "heat_capacity_weighted_anharmonic_linewidth_percent_of_frequency": 6.6, "cubic_forces_at_classical_thermal_displacements_percent_of_harmonic": 30, "four_phonon_percent_of_heat_carrying_phonons_scattering": 10, "tunnelling_percent_of_conductivity": 27}, "ground_state": {"method": "r²SCAN+rVV10", "program": "dft", "energy_above_hull_meV_per_atom": 70, "magnetic_order": "none"}, "notes_on_the_results": {"notes": ["The conductivity would be 8% higher without four-phonon scattering, and 1% lower in the relaxation-time approximation.", "Our own correction for the longest sound waves, which phono3py's mesh samples poorly, gives 9% of the conductivity.", "The grains' walls are taken to scatter every phonon. The conductivity in grains includes 0.17 W/(m K) of tunnelling, which was calculated again with the walls' scattering added to the modes' widths. The values by axis within one grain include tunnelling.", "Tunnelling isn't calculated again for the mean values without four-phonon scattering and with one isotope of each element, but is held at 0.17 W/(m K).", "By the fitted force constants, the lowest optical mode at Γ is 54 cm⁻¹, with 100% of its kinetic energy on Ba (53% on Ba1 and 47% on Ba2); and the lowest mode of the waves that double the cell, at q = (1/2, 0, 1/2), is 14 cm⁻¹, with 86% of its kinetic energy on Ba (58% on Ba2 and 28% on Ba1). Under 40 cm⁻¹ the fit can be off by tens of cm⁻¹, and can hide a weak instability. A mode can be low because its atoms are heavy, so these shares needn't show which atom is held most loosely.", "At 600 K its phonons are strongly damped. Heat then also shifts their frequencies, which is left out, and can change the value by a third or more.", "A separate calculation of its harmonic spectrum, by frozen waves, found no imaginary mode at its own wavevectors.", "The remaining notes are on the crystal's structure and ground state.", "At its size, the gap in r²SCAN+rVV10 is typically 20 to 40% too narrow, by our tests, and can be under half the real one."]}, "run_times": {"this_property": ["Drawing of randomly displaced supercells: 1 s on 4 vCPUs (AMD EPYC).", "r²SCAN+rVV10 single point, 122 runs: from 5 s (40 atoms, 4 k-points) to 28 s (50 atoms, 2×2×2 k-mesh) on 16 vCPUs (AMD EPYC), summing to 26 min.", "r²SCAN+rVV10 single point, 24 runs (30 atoms, 4 k-points): 16 to 20 s each on 4 vCPUs (AMD EPYC), summing to 7.2 min.", "r²SCAN DFPT permittivity and Born charges with their ground state (10 atoms, 4×4×4 k-mesh, further k-points of its own for the field's response): 38 s on 16 vCPUs (AMD EPYC).", "phono3py and FourPhonon, phonon Boltzmann transport with three-phonon scattering and randomly sampled four-phonon processes, after a fit of force constants to given forces (10 atoms, 1,089 three-phonon q-points): 4.2 min on 16 vCPUs (AMD EPYC).", "Together these used 8.7 vCPU-hours."]}}